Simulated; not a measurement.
{"formula": "ZrTiBi", "space_group": "I4/mmm", "property": "Bader charges", "method": {"name": "r²SCAN, with Bader's analysis of the density", "program": "our DFT code", "known_error": "In our tests on over 100 crystals, our DFT code's and VASP's mean charges of an element differed by 0.01 e in the median, and by about 0.3 e at most, in perchlorates, where our DFT code's match a calculation with all the electrons."}, "notes": ["A Bader charge is not an oxidation state: in a salt it's usually smaller, and in an alloy it also counts how the atoms share the space.", "Our own script averages the atoms' charges, and gives any maximum of the density on a bond between two like atoms of a non-metal or metalloid to those atoms.", "Electrons between the atoms, as in an electride, count as an atom's unless the density has a maximum there.", "The values leave out spin–orbit coupling."], "caution": "The crystal's structure or ground state is in some doubt; see the notes after the results.", "values": {"mean_charges_e": {"Zr": 1.11, "Ti": 0.69, "Bi": -1.79}, "mean_basin_volumes_Å3": {"Zr": 18.6, "Ti": 14.9, "Bi": 32.5}}, "structure": {"cell": {"a": 4.101, "c": 15.692}, "sites": [["Zr", "4e", 0, 0, 0.1757], ["Ti", "4c", 0, 0.5, 0], ["Bi", "4e", 0, 0, 0.367]], "relaxed_in": "r²SCAN", "starting_structure": "a calculated one from the Open Quantum Materials Database"}, "ground_state": {"method": "r²SCAN", "program": "our DFT code", "energy_above_hull_meV_per_atom": 9, "magnetic_order": "antiferromagnetic"}, "notes_on_the_results": {"notes": ["The remaining notes are on the crystal's structure and ground state.", "Only some starts reach its moments, and DFT often gives such a metal moments that the real one lacks, so this one's may not be real.", "In its magnetic order, a distortion strains the crystal by up to 0.4%, which is averaged out in the structure that is given."]}, "run_times": {"this_property": ["Our DFT code, r²SCAN single point with Bader charges, 2 runs (12 atoms, 420 k-points, spin-polarised): 49 s to 1.7 min each on 16 vCPUs (AMD EPYC)."]}}